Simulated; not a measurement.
{"formula": "La3Cu2Au", "space_group": "P-3m1", "property": "electric field gradients and quadrupole couplings", "method": {"name": "r²SCAN", "program": "dft", "known_error": "These runs use's own PAW data, which differ from the ground state's."}, "notes": ["The gradients are for atoms at rest. Vzz is the tensor's principal value of largest size. A coupling is the size of eQVzz/h, for the isotope's tabulated quadrupole moment Q (Stone, IAEA, INDC(NDS)-0833, 2021). A site's number counts its element's sites in the structure's order.", "Spin–orbit coupling is left out, which can move the gradients at and beside Au. In our tests it moved some heavy elements' by next to nothing, and Bi's in Bi₂Se₃ by over half."], "caution": "Some of these results are doubtful; see the notes after them.", "values": {"sites": {"La1": {"Vzz_1e21_V_per_m2": -0.27, "asymmetry": 0.0, "isotope": "139La", "quadrupole_coupling_size_MHz": 1.33, "highest_NQR_line_MHz": 0.285}, "La2": {"Vzz_1e21_V_per_m2": 0.77, "asymmetry": 0.0, "isotope": "139La", "quadrupole_coupling_size_MHz": 3.84, "highest_NQR_line_MHz": 0.823}, "Cu": {"Vzz_1e21_V_per_m2": 0.08, "asymmetry": 0.0, "isotope": "63Cu", "quadrupole_coupling_size_MHz": 0.42, "highest_NQR_line_MHz": 0.21}, "Au": {"Vzz_1e21_V_per_m2": 1.11, "asymmetry": 0.0, "Vzz_axis": "along c (towards a neighbouring La)", "isotope": "197Au", "quadrupole_coupling_size_MHz": 14.7, "highest_NQR_line_MHz": 7.35}}}, "structure": {"cell": {"a": 5.216, "c": 6.453}, "sites": [["La", "1a", 0, 0, 0], ["La", "2d", "1/3", "2/3", 0.328], ["Cu", "2d", "1/3", "2/3", 0.8524], ["Au", "1b", 0, 0, 0.5]], "relaxed_in": "r²SCAN", "starting_structure": "a calculated one from the Alexandria database"}, "ground_state": {"method": "r²SCAN", "program": "dft", "energy_above_hull_meV_per_atom": 63, "magnetic_order": "none"}, "notes_on_the_results": {"notes": ["At Au, a coarser mesh of k-points changes the gradient by 12%.", "By Löwdin's projections in the DFT code, Au's d orbitals hold 9.56 electrons, and dxy + dx²−y² − (dxz + dyz)/2 − dz² is 0.00, with z along the axis of Vzz. These counts move charge from anions to cations, so they compare only between sites with like neighbours, and to about 0.03 electron. A positive imbalance makes Vzz more positive, but uneven p orbitals, which aren't counted, often outweigh it.", "The gradient at Au is less sure than the known error says. Those of linear gold(I) were 11 to 38% too small, and those of square-planar gold(III) up to 1.9 mm/s off, most of all where the measured one is near zero.", "At La1, La2 and Cu, a coarser mesh of k-points may change the gradient by up to a quarter, or by 0.04 × 10²¹ V/m² where it is small."]}, "run_times": {"this_property": ["r²SCAN single point with electric field gradients (6 atoms, 3,159 k-points): 62 s on 4 vCPUs (Intel Xeon).", "r²SCAN single point with electric field gradients on a coarser k-mesh as a check (6 atoms, 1,152 k-points): 45 s on 4 vCPUs (Intel Xeon).", "r²SCAN single point (6 atoms, 800 k-points): 16 s on 4 vCPUs (AMD EPYC).", "Together these used 8.2 vCPU-minutes."]}}